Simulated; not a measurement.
{"formula": "CuPtSe4", "space_group": "C2/m", "property": "electric field gradients and quadrupole couplings", "method": {"name": "r²SCAN+rVV10", "program": "dft", "known_error": "In our tests on 74 crystals, 83 quadrupole couplings of various elements lay typically 10% from the measured ones, and within 25% four times in five, though small ones can be far off."}, "notes": ["The gradients are for atoms at rest. Vzz is the tensor's principal value of largest size. A coupling is the size of eQVzz/h, for the isotope's tabulated quadrupole moment Q (Stone, IAEA, INDC(NDS)-0833, 2021). A site's number counts its element's sites in the structure's order.", "Spin–orbit coupling is left out, which can move the gradients at and beside Pt. In our tests it moved some heavy elements' by next to nothing, and Bi's in Bi₂Se₃ by over half."], "caution": "Some of these results are doubtful; see the notes after them.", "structure": {"cell": {"a": 11.497, "b": 3.726, "c": 6.422, "beta": 122.63}, "sites": [["Cu", "2a", 0, 0, 0], ["Pt", "2d", 0, 0.5, 0.5], ["Se", "4i", 0.1259, 0, 0.444], ["Se", "4i", 0.357, 0, 0.0371]], "relaxed_in": "r²SCAN+rVV10", "starting_structure": "a calculated one from the Alexandria database"}, "values": {"sites": {"Cu": {"Vzz_1e21_V_per_m2": -1.59, "asymmetry": 0.37, "Vzz_axis": "at 14° to its shortest bond (to Se)", "isotope": "63Cu", "quadrupole_coupling_size_MHz": 8.46, "highest_NQR_line_MHz": 4.32}, "Pt": {"Vzz_1e21_V_per_m2": null}, "Se1": {"Vzz_1e21_V_per_m2": -10.9, "asymmetry": 0.27}, "Se2": {"Vzz_1e21_V_per_m2": 10.8, "asymmetry": 0.08}}}, "ground_state": {"method": "r²SCAN+rVV10", "program": "dft", "energy_above_hull_meV_per_atom": 63, "magnetic_order": "none"}, "notes_on_the_results": {"notes": ["In 10²¹ V/m², Vzz comes out as +5.56 (asymmetry 0.36) at Pt. That isn't given as a value, since it's what is left of large parts that cancel, on which our codes have disagreed.", "By Löwdin's projections, Cu's d orbitals hold 9.58 electrons, and dxy + dx²−y² − (dxz + dyz)/2 − dz² is +0.07, with z along the axis of Vzz. These counts move charge from anions to cations, so they compare only between sites with like neighbours, and to about 0.03 electron. A positive imbalance makes Vzz more positive, but uneven p orbitals, which aren't counted, often outweigh it.", "At Se1 and Se2, a coarser mesh of k-points may change the gradient by up to a quarter, or by 0.04 × 10²¹ V/m² where it is small."]}, "run_times": {"this_property": ["r²SCAN+rVV10 single point with electric field gradients, 2 runs (6 atoms): 16 s (1,728 k-points) and 18 s (3,645 k-points) on 16 vCPUs (AMD EPYC).", "r²SCAN+rVV10 single point (6 atoms, 864 k-points): 11 s on 16 vCPUs (AMD EPYC).", "Together these used 12 vCPU-minutes."]}}